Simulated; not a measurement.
{"formula": "Gd2MoO6", "space_group": "I4_1/acd", "property": "infrared spectrum", "method": {"name": "r²SCAN, from the harmonic vibrations at Γ and the Born charges, with those charges from Berry phases, and with the electronic permittivity in HSE06", "program": "dft", "known_error": "In our tests of r²SCAN on 200 measured infrared and Raman lines of 41 crystals, half of the frequencies were within 1.6% and nine in ten within 7%, soft ones worst, but no intensity was compared with a measurement; none of those tests was on a magnet."}, "notes": ["In our tests HSE06's electronic permittivity was 5% below the measured one in MnO, and 7 to 25% below PBEsol+U's in four oxides.", "By symmetry, the optical modes are 5A1g + 6B1g + 7B2g + 15Eg, seen in Raman spectra alone; 6A2u + 14Eu, seen in infrared spectra alone; and 6A1u + 6A2g + 5B1u + 6B2u, seen in neither.", "Only a few kinds of bond are examined in naming a mode's motion, so it may also stretch others.", "The lines are at their harmonic, transverse frequencies. Stability away from Γ wasn't calculated. Intensities are areas, averaged over directions and for a mole of the formula as it's written. A relative one has the largest as 100, and is null where symmetry forbids the line. Brackets give the direction of the field that is absorbed. Only the main shares of the kinetic energy are given.", "The remaining notes are on the crystal's structure and ground state.", "The gap in r²SCAN is typically 20 to 30% too narrow, by our tests.", "r²SCAN can choose the wrong magnetic order, or give one to a crystal that really has none."], "values": {"infrared_active_lines": 20, "strongest_line_cm-1": 751, "its_intensity_km_per_mol": 2147, "total_intensity_km_per_mol": 7792, "highest_polar_longitudinal_frequency_cm-1": 921, "lines": [{"frequency_cm-1": 36, "symmetry": "Eu (⊥ c)", "relative_intensity": 0, "raman_active": false, "kinetic_energy": "Gd 68%, Mo 18%"}, {"frequency_cm-1": 62, "symmetry": "Eg", "relative_intensity": null, "raman_active": true, "kinetic_energy": "Mo 65%, O 30%", "motion": "shifts MoO₄ groups"}, {"frequency_cm-1": 63, "symmetry": "Eg", "relative_intensity": null, "raman_active": true, "kinetic_energy": "Mo 49%, O 43%", "motion": "shifts MoO₄ groups"}, {"frequency_cm-1": 71, "symmetry": "Eu (⊥ c)", "relative_intensity": 0, "raman_active": false, "kinetic_energy": "Mo 49%, Gd 26%, O 25%"}, {"frequency_cm-1": 85, "symmetry": "Eu (⊥ c)", "relative_intensity": 9, "raman_active": false, "kinetic_energy": "O 38%, Mo 34%, Gd 28%", "motion": "shifts MoO₄ groups"}, {"frequency_cm-1": 104, "symmetry": "Eg", "relative_intensity": null, "raman_active": true, "kinetic_energy": "Gd 64%, O 29%"}, {"frequency_cm-1": 106, "symmetry": "Eu (⊥ c)", "relative_intensity": 0, "raman_active": false, "kinetic_energy": "Gd 65%, O 27%"}, {"frequency_cm-1": 106, "symmetry": "B2u", "relative_intensity": null, "raman_active": false, "kinetic_energy": "Gd 90%"}, {"frequency_cm-1": 120, "symmetry": "Eg", "relative_intensity": null, "raman_active": true, "kinetic_energy": "Gd 96%"}, {"frequency_cm-1": 122, "symmetry": "Eg", "relative_intensity": null, "raman_active": true, "kinetic_energy": "Gd 87%"}, {"frequency_cm-1": 130, "symmetry": "B2u", "relative_intensity": null, "raman_active": false, "kinetic_energy": "O 99%", "motion": "turns MoO₄ groups"}, {"frequency_cm-1": 131, "symmetry": "A1g", "relative_intensity": null, "raman_active": true, "kinetic_energy": "O 100%", "motion": "turns MoO₄ groups"}, {"frequency_cm-1": 131, "symmetry": "A2g", "relative_intensity": null, "raman_active": false, "kinetic_energy": "Gd 99%"}, {"frequency_cm-1": 131, "symmetry": "B1u", "relative_intensity": null, "raman_active": false, "kinetic_energy": "Gd 99%"}, {"frequency_cm-1": 132, "symmetry": "B2g", "relative_intensity": null, "raman_active": true, "kinetic_energy": "Gd 99%"}, {"frequency_cm-1": 132, "symmetry": "B1g", "relative_intensity": null, "raman_active": true, "kinetic_energy": "Mo 48%, Gd 27%, O 25%", "motion": "shifts MoO₄ groups"}, {"frequency_cm-1": 132, "symmetry": "A1u", "relative_intensity": null, "raman_active": false, "kinetic_energy": "Gd 99%"}, {"frequency_cm-1": 133, "symmetry": "Eu (⊥ c)", "relative_intensity": 2, "raman_active": false, "kinetic_energy": "O 55%, Gd 34%"}, {"frequency_cm-1": 136, "symmetry": "Eg", "relative_intensity": null, "raman_active": true, "kinetic_energy": "O 55%, Gd 38%"}, {"frequency_cm-1": 152, "symmetry": "A2u (∥ c)", "relative_intensity": 14, "raman_active": false, "kinetic_energy": "Mo 38%, Gd 34%, O 28%", "motion": "shifts MoO₄ groups"}, {"frequency_cm-1": 189, "symmetry": "B2g", "relative_intensity": null, "raman_active": true, "kinetic_energy": "Mo 69%, O 30%", "motion": "shifts MoO₄ groups"}, {"frequency_cm-1": 195, "symmetry": "Eu (⊥ c)", "relative_intensity": 0, "raman_active": false, "kinetic_energy": "Gd 97%"}, {"frequency_cm-1": 197, "symmetry": "Eg", "relative_intensity": null, "raman_active": true, "kinetic_energy": "Gd 98%"}, {"frequency_cm-1": 199, "symmetry": "A1g", "relative_intensity": null, "raman_active": true, "kinetic_energy": "Gd 98%"}, {"frequency_cm-1": 202, "symmetry": "A1u", "relative_intensity": null, "raman_active": false, "kinetic_energy": "Mo 76%, O 24%", "motion": "shifts MoO₄ groups"}, {"frequency_cm-1": 219, "symmetry": "B1g", "relative_intensity": null, "raman_active": true, "kinetic_energy": "Gd 69%, Mo 23%"}, {"frequency_cm-1": 236, "symmetry": "Eu (⊥ c)", "relative_intensity": 0, "raman_active": false, "kinetic_energy": "O 95%", "motion": "turns MoO₄ groups"}, {"frequency_cm-1": 237, "symmetry": "Eg", "relative_intensity": null, "raman_active": true, "kinetic_energy": "O 96%", "motion": "turns MoO₄ groups"}, {"frequency_cm-1": 247, "symmetry": "A2u (∥ c)", "relative_intensity": 0, "raman_active": false, "kinetic_energy": "O 100%", "motion": "bends MoO₄ groups"}, {"frequency_cm-1": 249, "symmetry": "B1g", "relative_intensity": null, "raman_active": true, "kinetic_energy": "O 100%", "motion": "bends MoO₄ groups"}, {"frequency_cm-1": 285, "symmetry": "A2u (∥ c)", "relative_intensity": 5, "raman_active": false, "kinetic_energy": "O 84%, Mo 16%", "motion": "bends MoO₄ groups"}, {"frequency_cm-1": 294, "symmetry": "A2g", "relative_intensity": null, "raman_active": false, "kinetic_energy": "O 100%", "motion": "turns MoO₄ groups"}, {"frequency_cm-1": 295, "symmetry": "B1u", "relative_intensity": null, "raman_active": false, "kinetic_energy": "O 100%", "motion": "turns MoO₄ groups"}, {"frequency_cm-1": 295, "symmetry": "B1g", "relative_intensity": null, "raman_active": true, "kinetic_energy": "O 93%", "motion": "bends MoO₄ groups"}, {"frequency_cm-1": 299, "symmetry": "B2u", "relative_intensity": null, "raman_active": false, "kinetic_energy": "O 100%", "motion": "stretches Gd–O"}, {"frequency_cm-1": 300, "symmetry": "A2u (∥ c)", "relative_intensity": 0, "raman_active": false, "kinetic_energy": "O 100%", "motion": "stretches Gd–O"}, {"frequency_cm-1": 302, "symmetry": "Eu (⊥ c)", "relative_intensity": 46, "raman_active": false, "kinetic_energy": "O 93%", "motion": "stretches Gd–O"}, {"frequency_cm-1": 305, "symmetry": "A2g", "relative_intensity": null, "raman_active": false, "kinetic_energy": "O 100%", "motion": "bends MoO₄ groups"}, {"frequency_cm-1": 306, "symmetry": "A1g", "relative_intensity": null, "raman_active": true, "kinetic_energy": "O 99%", "motion": "stretches Gd–O"}, {"frequency_cm-1": 312, "symmetry": "B1g", "relative_intensity": null, "raman_active": true, "kinetic_energy": "O 97%", "motion": "stretches Gd–O"}, {"frequency_cm-1": 327, "symmetry": "B1u", "relative_intensity": null, "raman_active": false, "kinetic_energy": "O 100%", "motion": "bends MoO₄ groups"}, {"frequency_cm-1": 330, "symmetry": "Eu (⊥ c)", "relative_intensity": 47, "raman_active": false, "kinetic_energy": "O 89%", "motion": "stretches Gd–O"}, {"frequency_cm-1": 335, "symmetry": "Eg", "relative_intensity": null, "raman_active": true, "kinetic_energy": "O 98%", "motion": "stretches Gd–O"}, {"frequency_cm-1": 345, "symmetry": "Eg", "relative_intensity": null, "raman_active": true, "kinetic_energy": "O 84%, Mo 16%", "motion": "bends MoO₄ groups"}, {"frequency_cm-1": 349, "symmetry": "B2g", "relative_intensity": null, "raman_active": true, "kinetic_energy": "O 92%", "motion": "stretches Gd–O"}, {"frequency_cm-1": 349, "symmetry": "Eu (⊥ c)", "relative_intensity": 8, "raman_active": false, "kinetic_energy": "O 86%", "motion": "bends MoO₄ groups"}, {"frequency_cm-1": 362, "symmetry": "Eu (⊥ c)", "relative_intensity": 35, "raman_active": false, "kinetic_energy": "O 95%", "motion": "stretches Gd–O"}, {"frequency_cm-1": 370, "symmetry": "A2g", "relative_intensity": null, "raman_active": false, "kinetic_energy": "O 100%"}, {"frequency_cm-1": 396, "symmetry": "B2g", "relative_intensity": null, "raman_active": true, "kinetic_energy": "O 100%", "motion": "bends MoO₄ groups"}, {"frequency_cm-1": 397, "symmetry": "A1u", "relative_intensity": null, "raman_active": false, "kinetic_energy": "O 100%", "motion": "bends MoO₄ groups"}, {"frequency_cm-1": 401, "symmetry": "Eg", "relative_intensity": null, "raman_active": true, "kinetic_energy": "O 98%", "motion": "bends MoO₄ groups"}, {"frequency_cm-1": 407, "symmetry": "Eu (⊥ c)", "relative_intensity": 2, "raman_active": false, "kinetic_energy": "O 97%"}, {"frequency_cm-1": 443, "symmetry": "B2u", "relative_intensity": null, "raman_active": false, "kinetic_energy": "O 99%", "motion": "bends MoO₄ groups"}, {"frequency_cm-1": 443, "symmetry": "A1g", "relative_intensity": null, "raman_active": true, "kinetic_energy": "O 99%", "motion": "bends MoO₄ groups"}, {"frequency_cm-1": 455, "symmetry": "A1u", "relative_intensity": null, "raman_active": false, "kinetic_energy": "O 94%", "motion": "bends MoO₄ groups"}, {"frequency_cm-1": 457, "symmetry": "B2g", "relative_intensity": null, "raman_active": true, "kinetic_energy": "O 95%", "motion": "bends MoO₄ groups"}, {"frequency_cm-1": 475, "symmetry": "A2u (∥ c)", "relative_intensity": 50, "raman_active": false, "kinetic_energy": "O 93%", "motion": "stretches Gd–O"}, {"frequency_cm-1": 501, "symmetry": "Eg", "relative_intensity": null, "raman_active": true, "kinetic_energy": "O 100%", "motion": "stretches Gd–O"}, {"frequency_cm-1": 503, "symmetry": "Eg", "relative_intensity": null, "raman_active": true, "kinetic_energy": "O 100%", "motion": "stretches Gd–O"}, {"frequency_cm-1": 565, "symmetry": "B2u", "relative_intensity": null, "raman_active": false, "kinetic_energy": "O 92%", "motion": "stretches Gd–O"}, {"frequency_cm-1": 589, "symmetry": "A1u", "relative_intensity": null, "raman_active": false, "kinetic_energy": "O 99%", "motion": "stretches Gd–O"}, {"frequency_cm-1": 589, "symmetry": "B1u", "relative_intensity": null, "raman_active": false, "kinetic_energy": "O 100%", "motion": "stretches Gd–O"}, {"frequency_cm-1": 591, "symmetry": "B2g", "relative_intensity": null, "raman_active": true, "kinetic_energy": "O 99%", "motion": "stretches Gd–O"}, {"frequency_cm-1": 592, "symmetry": "A2g", "relative_intensity": null, "raman_active": false, "kinetic_energy": "O 100%", "motion": "stretches Gd–O"}, {"frequency_cm-1": 741, "symmetry": "A1u", "relative_intensity": null, "raman_active": false, "kinetic_energy": "O 82%, Mo 18%", "motion": "stretches Mo–O antisymmetrically"}, {"frequency_cm-1": 742, "symmetry": "B2g", "relative_intensity": null, "raman_active": true, "kinetic_energy": "O 82%, Mo 18%", "motion": "stretches Mo–O antisymmetrically"}, {"frequency_cm-1": 751, "symmetry": "Eu (⊥ c)", "relative_intensity": 100, "raman_active": false, "kinetic_energy": "O 85%", "motion": "stretches Mo–O antisymmetrically"}, {"frequency_cm-1": 751, "symmetry": "Eg", "relative_intensity": null, "raman_active": true, "kinetic_energy": "O 85%", "motion": "stretches Mo–O antisymmetrically"}, {"frequency_cm-1": 793, "symmetry": "Eu (⊥ c)", "relative_intensity": 0, "raman_active": false, "kinetic_energy": "O 76%, Mo 24%", "motion": "stretches Mo–O antisymmetrically"}, {"frequency_cm-1": 793, "symmetry": "Eg", "relative_intensity": null, "raman_active": true, "kinetic_energy": "O 76%, Mo 24%", "motion": "stretches Mo–O antisymmetrically"}, {"frequency_cm-1": 851, "symmetry": "A2u (∥ c)", "relative_intensity": 44, "raman_active": false, "kinetic_energy": "O 76%, Mo 24%", "motion": "stretches Mo–O antisymmetrically"}, {"frequency_cm-1": 854, "symmetry": "A1g", "relative_intensity": null, "raman_active": true, "kinetic_energy": "O 100%", "motion": "stretches Mo–O symmetrically"}, {"frequency_cm-1": 855, "symmetry": "B2u", "relative_intensity": null, "raman_active": false, "kinetic_energy": "O 100%", "motion": "stretches Mo–O symmetrically"}, {"frequency_cm-1": 879, "symmetry": "B1u", "relative_intensity": null, "raman_active": false, "kinetic_energy": "O 100%", "motion": "stretches Mo–O symmetrically"}, {"frequency_cm-1": 880, "symmetry": "A2g", "relative_intensity": null, "raman_active": false, "kinetic_energy": "O 100%", "motion": "stretches Mo–O symmetrically"}, {"frequency_cm-1": 915, "symmetry": "B1g", "relative_intensity": null, "raman_active": true, "kinetic_energy": "O 76%, Mo 24%", "motion": "stretches Mo–O antisymmetrically"}]}, "structure": {"origin_choice": 2, "cell": {"a": 5.548, "c": 31.24}, "sites": [["Gd", "16d", 0, 0.25, 0.0373], ["Mo", "8a", 0, 0.25, 0.375], ["O", "16e", 0.2427, 0, 0.25], ["O", "32g", 0.1722, 0.0741, 0.8382]], "relaxed_in": "r²SCAN", "starting_structure": "a guess, made by putting other elements into another crystal's structure, and relaxing or resizing it with learned potentials"}, "ground_state": {"method": "r²SCAN", "program": "dft", "energy_above_hull_meV_per_atom": 9, "magnetic_order": "antiferromagnetic"}, "notes_on_the_results": {"notes": ["The Born charges, as means over directions and each element's atoms, are 4.16 for Gd, 5.00 for Mo and −2.22 for O. A line's dipole needn't follow from the mean Born charges, since their principal values run from −3.53 to −1.12 for O.", "The remaining notes are on the crystal's structure and ground state.", "The crystal lies 9 meV per atom above another structure of this formula, one from the Materials Project in space group C2/c."]}, "run_times": {"this_property": ["r²SCAN finite-difference Γ-point phonons with their ground state (36 atoms, 49 k-points, spin-polarised): 35 min on 16 vCPUs (AMD EPYC).", "r²SCAN single point with Berry-phase polarisation, 15 runs (36 atoms, 6×6×6 k-mesh, spin-polarised): 9.4 to 37 min each on 16 vCPUs (AMD EPYC), summing to 6.1 h.", "HSE06 single point (36 atoms, 25 k-points, spin-polarised): 2.7 min on 16 vCPUs (AMD EPYC).", "HSE06 DFPT permittivity and Born charges with their ground state (36 atoms, 25 k-points, spin-polarised): 44 min on 32 vCPUs (AMD EPYC).", "Together these used 131 vCPU-hours."]}}